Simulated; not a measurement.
{"material": "amorphous Al₀.₉Hf₀.₁O₁.₅₅ on Si₃Ge", "family": "amorphous insulators on silicon, germanium and other cubic channels", "design": {"channel": "Si3Ge", "host": "Al", "guest": "Hf", "share": 0.1, "nitrogen": 0}, "what": "one cell of amorphous Al₀.₉Hf₀.₁O₁.₅₅", "formula": "Al42Hf5O73", "method": "Quenched from the melt with the learned potential PET-MAD, which also gave the vibrations, and relaxed with its cell in r²SCAN (our DFT code). The gap with vibrations is from one snapshot, so its difference from the gap at rest is noisy. A gap is at Γ. It passes over one filled level for every 20 anions, and up to as many empty ones that are spread over fewer than ten atoms. Our DFT code is version 0.2.0, and VASP is version 6.6.1, in our patched build r10. PET-MAD gives forces in two ways, as the gradient of its energy and by a quicker direct prediction, which needn't agree with it. This cell was quenched with the gradient, and the glasses in the method's own check against measurements with the direct forces. The optical permittivity is from r²SCAN in VASP.", "check_against_measurements": {"summary": "This method failed its check, against internal photoemission from one group on 12 channels and photoemission from seven groups on silicon. Between channels, a change in the insulator's conduction edge over the channel's valence edge was 0.68 eV off (root mean square), where 0.5 was allowed and predicting no change gives 0.70. A change of insulator was 0.69 eV off for electrons, against 0.64, and 0.87 for holes, against 0.92. Without silica, both were about twice as far off as predicting no change. Against internal photoemission, the conduction edges of insulators other than silica lay 0.5 eV too low on silicon, on average, and 0.5 eV too high on germanium. Barriers for holes were 0.7 eV too high on average, and Al₂O₃'s and HfO₂'s on silicon 0.9 to 2.3 eV too high. Nine of the alloy channels weren't compared, SiGe among them. The channel's gap, which the barrier for electrons subtracts, is unchecked, as are the density, the permittivity and the bonds.", "properties": {}}, "caveats": ["By our own rule, a cell is partly crystallised if its cations' strongest Bragg peak is over half a perfect crystal's. Glassy ones have 0.15 to 0.4 of it, and some lie between.", "The hybrid's gaps of these glasses can miss those of real films by about 2 eV either way. Silica's is 9.9 eV against a measured 8.9 (Afanas'ev and Stesmans, 2000)."], "quench_ps": 13.8, "partly_crystallised": false, "density_g_cm3": 3.965, "optical_permittivity_zz": 2.941, "gap_ev": {"r2scan": 4.615, "hse06": 5.693, "dielectric_dependent_pbe0": 7.347, "dielectric_dependent_pbe0_with_vibrations": 6.929}, "cations": {"Al": {"anions_around": 4.667, "median_bond_angstrom": 1.818}, "Hf": {"anions_around": 6.2, "median_bond_angstrom": 2.107}}, "largest_force_left_ev_angstrom": 0.023, "structure_from_learned_potential": {"lattice_angstrom": [[11.058, 0.0, 0.0], [0.0, 11.058, 0.0], [0.0, 0.0, 11.058]], "sites_fractional": [["O", 0.6191, 0.8902, 0.0775], ["Al", 0.1024, 0.3148, 0.9248], ["Al", 0.6332, 0.975, 0.2164], ["Al", 0.3642, 0.014, 0.7875], ["Hf", 0.6183, 0.7698, 0.7472], ["O", 0.3747, 0.2842, 0.9387], ["O", 0.476, 0.4818, 0.349], ["O", 0.5968, 0.3538, 0.9542], ["O", 0.8051, 0.3289, 0.6483], ["Al", 0.8692, 0.1096, 0.3148], ["O", 0.3826, 0.8394, 0.0051], ["Al", 0.3566, 0.4365, 0.9867], ["O", 0.3473, 0.0519, 0.948], ["O", 0.4065, 0.4983, 0.5938], ["Al", 0.851, 0.154, 0.0867], ["Al", 0.4787, 0.9769, 0.0309], ["O", 0.1928, 0.334, 0.2715], ["Al", 0.8605, 0.6329, 0.9009], ["O", 0.1195, 0.3948, 0.6896], ["Al", 0.4299, 0.5765, 0.7325], ["O", 0.0027, 0.5782, 0.8281], ["O", 0.3714, 0.4478, 0.1444], ["O", 0.6074, 0.8498, 0.5781], ["O", 0.2568, 0.585, 0.7307], ["O", 0.9431, 0.5464, 0.5865], ["O", 0.9548, 0.1981, 0.2135], ["Al", 0.2461, 0.4697, 0.6078], ["O", 0.9779, 0.6519, 0.3831], ["Al", 0.1124, 0.9011, 0.6997], ["O", 0.3671, 0.198, 0.178], ["O", 0.2189, 0.6943, 0.9467], ["O", 0.7161, 0.697, 0.2147], ["Al", 0.8981, 0.6959, 0.6062], ["O", 0.3524, 0.716, 0.4171], ["O", 0.2046, 0.4427, 0.9314], ["O", 0.5676, 0.1252, 0.5516], ["O", 0.2301, 0.0008, 0.3015], ["O", 0.1171, 0.8966, 0.0417], ["Al", 0.5473, 0.5214, 0.5197], ["Al", 0.1144, 0.0139, 0.4232], ["O", 0.942, 0.7841, 0.2146], ["O", 0.6467, 0.9203, 0.3667], ["Al", 0.4202, 0.2144, 0.5671], ["Al", 0.9629, 0.8541, 0.0784], ["Al", 0.8992, 0.2652, 0.5351], ["O", 0.1294, 0.1834, 0.8269], ["Al", 0.8677, 0.2195, 0.7755], ["Al", 0.1597, 0.5754, 0.8566], ["Al", 0.1735, 0.3217, 0.4249], ["O", 0.9619, 0.1716, 0.6493], ["O", 0.6337, 0.6885, 0.9357], ["O", 0.011, 0.9615, 0.8106], ["O", 0.7424, 0.4746, 0.3051], ["Al", 0.9761, 0.4586, 0.7174], ["O", 0.7691, 0.4983, 0.8866], ["O", 0.987, 0.4593, 0.2749], ["Al", 0.9724, 0.8163, 0.3748], ["Al", 0.6115, 0.5756, 0.2704], ["O", 0.2774, 0.3082, 0.5621], ["O", 0.9051, 0.7821, 0.9468], ["O", 0.3342, 0.1186, 0.6746], ["O", 0.4402, 0.7316, 0.7713], ["Al", 0.6514, 0.2572, 0.6332], ["Al", 0.3082, 0.1798, 0.0371], ["O", 0.5863, 0.2982, 0.2428], ["Al", 0.3712, 0.0828, 0.302], ["Al", 0.5477, 0.9763, 0.4926], ["O", 0.4529, 0.5205, 0.8862], ["O", 0.7897, 0.3063, 0.075], ["O", 0.5725, 0.1056, 0.9475], ["O", 0.4041, 0.2192, 0.3959], ["Hf", 0.8778, 0.5991, 0.2302], ["O", 0.0168, 0.3685, 0.0496], ["Al", 0.6818, 0.7832, 0.4483], ["O", 0.1366, 0.0062, 0.5911], ["Al", 0.6145, 0.5209, 0.9373], ["Al", 0.8922, 0.8507, 0.8], ["O", 0.6239, 0.5145, 0.1042], ["Hf", 0.35, 0.6081, 0.2826], ["Hf", 0.0588, 0.0574, 0.9559], ["O", 0.6197, 0.6386, 0.4287], ["O", 0.0115, 0.3526, 0.4737], ["Al", 0.6869, 0.3362, 0.3664], ["O", 0.0031, 0.7908, 0.6772], ["Al", 0.6113, 0.7301, 0.0926], ["Al", 0.5169, 0.2486, 0.8734], ["O", 0.5132, 0.9515, 0.7839], ["Al", 0.2384, 0.8012, 0.0718], ["O", 0.7996, 0.2204, 0.4147], ["Al", 0.0505, 0.3302, 0.2005], ["O", 0.7506, 0.0834, 0.2057], ["O", 0.2477, 0.7522, 0.2173], ["O", 0.1851, 0.4966, 0.4579], ["O", 0.9541, 0.9909, 0.3769], ["Al", 0.8761, 0.4145, 0.9871], ["O", 0.8978, 0.1537, 0.9253], ["O", 0.9463, 0.3532, 0.8399], ["Al", 0.2775, 0.8492, 0.3648], ["O", 0.9239, 0.0053, 0.0743], ["O", 0.5111, 0.2779, 0.7138], ["O", 0.7446, 0.9139, 0.8022], ["O", 0.8934, 0.5688, 0.0533], ["Al", 0.4165, 0.3292, 0.2629], ["O", 0.1238, 0.8461, 0.4242], ["O", 0.6169, 0.3687, 0.5086], ["Al", 0.0226, 0.5097, 0.4361], ["O", 0.589, 0.5988, 0.6718], ["O", 0.1306, 0.1697, 0.4527], ["Al", 0.6439, 0.356, 0.1066], ["O", 0.2541, 0.8932, 0.7794], ["O", 0.4056, 0.9645, 0.4253], ["O", 0.8076, 0.707, 0.745], ["Al", 0.3285, 0.7789, 0.8643], ["O", 0.492, 0.6778, 0.196], ["Hf", 0.1528, 0.1857, 0.6444], ["Al", 0.6473, 0.0345, 0.8232], ["O", 0.1524, 0.1942, 0.0425], ["O", 0.4783, 0.0106, 0.1934], ["O", 0.8371, 0.7863, 0.4863], ["O", 0.7159, 0.1597, 0.755]]}, "structure_after_r2scan": {"lattice_angstrom": [[11.06, -0.239, -0.062], [-0.239, 11.263, -0.099], [-0.062, -0.099, 10.743]], "sites_fractional": [["O", 0.6112, 0.8888, 0.0727], ["Al", 0.1035, 0.3152, 0.9311], ["Al", 0.6286, 0.9879, 0.2051], ["Al", 0.366, 0.9986, 0.7768], ["Hf", 0.6257, 0.7767, 0.7251], ["O", 0.3757, 0.2836, 0.9376], ["O", 0.4627, 0.474, 0.3486], ["O", 0.604, 0.3418, 0.9551], ["O", 0.8151, 0.33, 0.6566], ["Al", 0.8713, 0.1112, 0.3175], ["O", 0.3737, 0.8381, 0.9877], ["Al", 0.3548, 0.4353, 0.982], ["O", 0.3381, 0.0497, 0.939], ["O", 0.4077, 0.4914, 0.6046], ["Al", 0.8614, 0.1569, 0.0869], ["Al", 0.4689, 0.9704, 0.0211], ["O", 0.1996, 0.3411, 0.2853], ["Al", 0.8393, 0.6382, 0.9148], ["O", 0.1068, 0.4677, 0.7017], ["Al", 0.4483, 0.5776, 0.7408], ["O", 0.9818, 0.5815, 0.8466], ["O", 0.3517, 0.4547, 0.1427], ["O", 0.6035, 0.8439, 0.557], ["O", 0.2784, 0.6104, 0.7422], ["O", 0.9142, 0.5395, 0.5855], ["O", 0.9593, 0.2075, 0.2222], ["Al", 0.2462, 0.4846, 0.6181], ["O", 0.9791, 0.6603, 0.4127], ["Al", 0.1158, 0.8882, 0.6866], ["O", 0.3656, 0.2063, 0.1796], ["O", 0.2031, 0.6882, 0.9413], ["O", 0.7127, 0.7021, 0.2366], ["Al", 0.8916, 0.6915, 0.5823], ["O", 0.3517, 0.7302, 0.4182], ["O", 0.2082, 0.4402, 0.9173], ["O", 0.5714, 0.1247, 0.5436], ["O", 0.2311, 0.0087, 0.2915], ["O", 0.1184, 0.8969, 0.0414], ["Al", 0.5464, 0.5138, 0.5222], ["Al", 0.1151, 0.0173, 0.4097], ["O", 0.9436, 0.7783, 0.2176], ["O", 0.6418, 0.9239, 0.3515], ["Al", 0.4253, 0.2073, 0.5724], ["Al", 0.9648, 0.8567, 0.083], ["Al", 0.9066, 0.2657, 0.5404], ["O", 0.1304, 0.1905, 0.8265], ["Al", 0.8727, 0.2171, 0.7803], ["Al", 0.1446, 0.5652, 0.8407], ["Al", 0.1715, 0.3238, 0.4431], ["O", 0.9624, 0.1684, 0.6506], ["O", 0.6687, 0.6706, 0.9566], ["O", 0.0221, 0.9545, 0.8031], ["O", 0.745, 0.4775, 0.3197], ["Al", 0.9438, 0.4676, 0.7274], ["O", 0.773, 0.4881, 0.8813], ["O", 0.994, 0.4715, 0.287], ["Al", 0.9692, 0.8222, 0.3779], ["Al", 0.6053, 0.5617, 0.2701], ["O", 0.2542, 0.315, 0.5901], ["O", 0.8996, 0.7874, 0.9486], ["O", 0.3348, 0.1097, 0.6711], ["O", 0.4659, 0.7291, 0.7942], ["Al", 0.6567, 0.2557, 0.6339], ["Al", 0.308, 0.1779, 0.033], ["O", 0.6037, 0.2809, 0.2491], ["Al", 0.3732, 0.0916, 0.3], ["Al", 0.5507, 0.9747, 0.4838], ["O", 0.4661, 0.5129, 0.8913], ["O", 0.8014, 0.3045, 0.0713], ["O", 0.5664, 0.0984, 0.9422], ["O", 0.3865, 0.225, 0.4085], ["Hf", 0.876, 0.5992, 0.2475], ["O", 0.0277, 0.3811, 0.0587], ["Al", 0.6751, 0.7776, 0.4122], ["O", 0.1369, 0.999, 0.5819], ["Al", 0.6236, 0.5071, 0.9469], ["Al", 0.8941, 0.8455, 0.7933], ["O", 0.6258, 0.4942, 0.1162], ["Hf", 0.349, 0.6168, 0.2852], ["Hf", 0.065, 0.0537, 0.9563], ["O", 0.6055, 0.6325, 0.4266], ["O", 0.0183, 0.3584, 0.4855], ["Al", 0.6935, 0.3336, 0.3723], ["O", 0.0019, 0.7825, 0.6628], ["Al", 0.6181, 0.7343, 0.0997], ["Al", 0.5146, 0.2405, 0.8745], ["O", 0.5166, 0.9527, 0.764], ["Al", 0.2338, 0.7977, 0.0589], ["O", 0.8032, 0.2199, 0.4208], ["Al", 0.0526, 0.3419, 0.2123], ["O", 0.7557, 0.0862, 0.1987], ["O", 0.2544, 0.7549, 0.2102], ["O", 0.1907, 0.5065, 0.4635], ["O", 0.9526, 0.9918, 0.3724], ["Al", 0.8861, 0.4211, 0.9895], ["O", 0.9067, 0.1459, 0.9251], ["O", 0.9539, 0.3499, 0.8453], ["Al", 0.279, 0.8573, 0.3563], ["O", 0.9355, 0.008, 0.0834], ["O", 0.5139, 0.2705, 0.7123], ["O", 0.7493, 0.9177, 0.7969], ["O", 0.8818, 0.5676, 0.0685], ["Al", 0.3716, 0.3422, 0.2678], ["O", 0.1247, 0.8532, 0.4108], ["O", 0.6206, 0.3681, 0.5148], ["Al", 0.0263, 0.5155, 0.4538], ["O", 0.5955, 0.5981, 0.6687], ["O", 0.1215, 0.1711, 0.4504], ["Al", 0.6531, 0.3392, 0.1112], ["O", 0.2611, 0.8734, 0.7561], ["O", 0.4059, 0.9708, 0.4173], ["O", 0.8032, 0.7131, 0.7325], ["Al", 0.3191, 0.7512, 0.8416], ["O", 0.4952, 0.6689, 0.1898], ["Hf", 0.1535, 0.1658, 0.6453], ["Al", 0.6498, 0.0325, 0.818], ["O", 0.1529, 0.1964, 0.0464], ["O", 0.4746, 0.0207, 0.1827], ["O", 0.8261, 0.7913, 0.4713], ["O", 0.7192, 0.1593, 0.7544]]}, "run_times": ["r²SCAN and HSE06 on the channel's crystal in our DFT code (8 atoms): 120 s on 16 vCPUs (Intel Xeon).", "melt and quench of the insulator on the channel with PET-MAD, 10 runs (239 atoms): 522 to 1,319 s each on 16 vCPUs (AMD EPYC, Intel Xeon).", "r²SCAN relaxation of the stack in our DFT code, 10 runs (239 atoms): 131 to 323 s each on 16 vCPUs (AMD EPYC, Intel Xeon).", "melt, quench and vibrations of the glass with PET-MAD, on its energy's gradient, 6 runs (120 atoms): 5,559 to 5,728 s each on 4 vCPUs (AMD EPYC).", "r²SCAN relaxation of the glass in our DFT code, 6 runs (120 atoms): 136 to 316 s each on 16 vCPUs (AMD EPYC, Intel Xeon).", "levels of the glass in our DFT code, once with HSE06 and twice with dielectric-dependent PBE0, 6 runs (120 atoms): 265 to 451 s each on 16 vCPUs (AMD EPYC, Intel Xeon)."]}